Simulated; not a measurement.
{"defect": "interstitial H", "place": "7.7 Å into the Ge from interface 2, Ge(001) under GeO₂", "stack": "GeO₂ on Ge(001)", "series": ["interstitial H in a stack of GeO₂ on Ge(001), by its depth at interface 2, Ge(001) under GeO₂"], "model": "The clean cell has 193 atoms and is 11.4 × 11.4 Å in the plane. It repeats 18 Å of Ge and 11 Å of amorphous GeO₂, with no vacuum. In the plane the Ge has r²SCAN's lattice constant (a = 5.677 Å). The film is one small, fully bonded network of about 3.6 g/cm³, which stands in for the glass. The channel's atoms with one, two and three bonds to O number 4, 4 and 0 at interface 1, and 1, 4 and 3 at interface 2. The cell is one of 48 networks that were annealed by switching bonds under a model of springs, with six H atoms on chosen sorts of site. The learned potential PET-MAD relaxed the lowest, and r²SCAN chose among eight for a low energy, a clean gap, a small field in the channel and a usual density. The cell was aged until 47 anneals and pushes with PET-MAD proposed nothing that r²SCAN put 0.01 eV lower. r²SCAN then relaxed its atoms and its period. A real interface has many local structures, and this is only one.", "method": "Plane-wave PAW DFT in our DFT code, with waves that fade out about a cutoff of 510 eV and end at 561, the one k-point (¼, ¼, ¼) and 0.01 eV of Gaussian smearing. The meta-GGA r²SCAN and the screened hybrid HSE06 each relaxed all the atoms, at a fixed lattice. The learned potential PET-MAD, which knows no charge, relaxed 64 starts near this site and proposed 32 forms. Rough neutral single points, and then the relaxed states' orbitals, suggested which charges could be stable with the Fermi level between about -0.3 and 1.1 eV on HSE06's scale below. No charge past ±4 was tried, nor past ±2 in a cell that differs from the clean one only by an O atom or an added H. r²SCAN relaxed the likeliest forms, and some that were built by rule, with the charge +1, 0 or −1. In each charge that it held, it also relaxed any new form among the lowest two that another learned potential found from those forms and 32 or more distortions. That search had two rounds, whose starts and forms are counted together, repeats included. The second had more and other distortions, and handed up to twice as many forms to r²SCAN. HSE06 relaxed the lowest of them and further starts, with the charge +1, 0 or −1. Each charge's lowest state was then solved again, in every functional, with a free spin and a search for lower electronic states. A charge counts only if it stays at the defect. Its periodic images are removed by this study's own solution of Komsa and Pasquarello's model, with a Gaussian charge and a fitted dipole between layers of calculated permittivity, lined up at the far atoms. As a check, HSE06 relaxed each state again in a cell of twice the area, without that search. A layer's band edges are calculated apart, in the same functional on a k-mesh, and lined up by the potential at its inner atoms. They are the bulk material's, and lack a thin layer's confinement, though a monolayer's are those of the lone sheet. A crystal's have r²SCAN's shift from spin–orbit coupling, which nothing else has, and a glass's lie in the tails of its bands. No energy has vibrations or temperature.", "known_errors": "Against 10 measured levels of dangling bonds at Si and SiC under SiO₂, HSE06 was 0.58 eV off on average (28% of the gap). That failed our check, as it did no better between like cases than predicting no change. On Si its +1/0 levels were on average 0.31 eV too low (28%), and its 0/−1 levels 0.13 eV too high (12%). On SiC those of a C adatom over a second-layer C, which may not be the measured centre, were 2.01 eV too high (62%). Against 46 measured levels of main-group defects in bulk crystals, placed in the middle of such stacks' channels, HSE06 gave a value for 43, and was 0.13 eV off on average (7% of the gap). That missed our marks, but beat predicting no change between like cases. Against 24 measured levels of transition metals placed likewise, HSE06 was 0.18 eV off on average (13% of the gap). That passed our check. Against 9 measured levels in insulators, which are less surely assigned, HSE06 gave a value for 7, and was 0.54 eV off on average (8% of the insulator's calculated gap), mostly too low. That missed our marks, but beat predicting no change between like cases. Against 36 measured valence offsets at insulators, HSE06 was 0.73 eV off on average (36% of their size), mostly too low. That missed our marks, but beat predicting no change between like cases. HSE06's isotropic hyperfine couplings were a median of 22% from 9 measured ones. That missed our marks, but beat predicting no change between like cases. This stack's HSE06 barrier for holes from Ge into amorphous GeO₂, as a mean over its interfaces, is 0.64 eV (16%) under the median of 3 laboratories' measurements, which span 0.9 eV. A 4×4 k-mesh moved r²SCAN's formation energies of seven defects by up to 0.03 eV (about 1%) in a stack on Si that is 12 Å wide, and a Si vacancy's by 0.18 eV (about 5%) in one of 11 Å. The search for forms had one round unless the method says two, and it can miss a lower one, above all in a glass. After one round, a harder search put some charge over 0.1 eV lower in r²SCAN in 18 of 70 random defects, by 0.55 eV on average (19% of those formation energies) and up to 1.3. After two, a third round did so in 8 of 50 others, by 0.47 eV on average (23% of those formation energies) and up to 1.0. A state with fewer than two unpaired electrons had our DFT code's light search for lower electronic states, and its standard one lowered none of 180 such states. In 139 defects, VASP's r²SCAN levels on the same structures differed by 0.02 eV on average (0.8% of the first layer's HSE06 gap).", "notes": ["In charge −1 it lies 5.5 Å into the Ge from interface 2, Ge(001) under GeO₂."], "conventions": "Edges, levels and orbitals count from each functional's own valence edge of Ge, where that layer comes nearest to the defect. A formation energy has the Fermi level there, and exchanges atoms with H₂ molecules. Atoms keep their numbers in the clean stack. The near atoms' places count from the defect's centre, with z across the layers. Each is at its periodic image nearest that, so a bond may cross the cell's edge. An IAO charge is an atom's charge in our DFT code's intrinsic atomic orbitals. A distortion includes any shift of whole layers against each other, which so small a cell can exaggerate.", "band_edges_eV": {"HSE06": {"Ge": {"valence": 0.0, "conduction": 0.67}, "amorphous GeO₂": {"valence": -3.2, "conduction": 1.99}}, "HISS": {"Ge": {"valence": 0.0, "conduction": 0.93}, "amorphous GeO₂": {"valence": -3.69, "conduction": 2.59}}, "TASK": {"Ge": {"valence": 0.0, "conduction": 0.73}, "amorphous GeO₂": {"valence": -2.8, "conduction": 2.43}}, "r²SCAN": {"Ge": {"valence": 0.0, "conduction": 0.26}, "amorphous GeO₂": {"valence": -2.5, "conduction": 1.43}}, "G₀W₀ from HSE06, in the bulk crystal, on HSE06's scale, with no like correction to the defect's levels": {"known_error": "G₀W₀'s edges aren't shown to be better than the hybrids'.", "Ge": {"valence": -0.51, "conduction": 0.27}}}, "lowest held charges as the Fermi level rises through the gap of Ge": {"HSE06": ["+1", "−1"], "HISS": ["+1", "−1"], "TASK": ["+1", "−1"], "r²SCAN": ["+1", "−1"]}, "charge_transition_levels": [{"charges": "+1/0", "against Ge": {"in the gap": ["HSE06", "HISS", "TASK", "r²SCAN"]}, "in_HSE06": {"both_charges_can_be_the_lowest": false, "mass_weighted_distortion_angstrom_root_u": 1.9, "from the edges of Ge, eV": {"under_conduction": 0.2}, "from the edges of amorphous GeO₂, eV": {"over_valence": 3.66, "under_conduction": 1.52}, "at the fixed atoms of charge +1": {"vertical_level_eV": 0.54, "relaxation_energy_eV": 0.07}, "at the fixed atoms of charge 0": {"vertical_level_eV": 0.4, "relaxation_energy_eV": 0.07}, "eV in a cell of twice the area": 0.6}}, {"charges": "+1/−1", "eV": {"HISS": 0.57, "TASK": 0.29}, "against Ge": {"in the gap": ["HSE06", "HISS", "TASK", "r²SCAN"]}, "in_HSE06": {"both_charges_can_be_the_lowest": true, "mass_weighted_distortion_angstrom_root_u": 8.4, "note": "The two charges differ in their bonds, so the distortion and any relaxation energy include that rebonding, which may have a barrier.", "from the edges of Ge, eV": {"under_conduction": 0.32}, "from the edges of amorphous GeO₂, eV": {"over_valence": 3.54, "under_conduction": 1.65}, "eV in a cell of twice the area": 0.36}}, {"charges": "0/−1", "eV": {"HSE06": 0.22, "HISS": 0.49, "r²SCAN": 0.11}, "against Ge": {"in the gap": ["HSE06", "HISS", "TASK", "r²SCAN"]}, "in_HSE06": {"both_charges_can_be_the_lowest": false, "mass_weighted_distortion_angstrom_root_u": 8.8, "note": "The two charges differ in their bonds, so the distortion and any relaxation energy include that rebonding, which may have a barrier.", "from the edges of Ge, eV": {"over_valence": 0.22, "under_conduction": 0.45}, "from the edges of amorphous GeO₂, eV": {"over_valence": 3.41, "under_conduction": 1.77}, "at the fixed atoms of charge −1": {"vertical_level_eV": -0.04, "relaxation_energy_eV": 0.26}}}], "U = E(q+1) + E(q−1) − 2E(q), in eV, by q": {"0": {"TASK": -0.09}}, "charge_states": [{"charge": "+1", "formation_energy_eV": {"HSE06": 1.25, "HISS": 1.12, "r²SCAN": 1.36}, "in_HSE06": {"net_spin_moment_mu_B": 0, "atoms": [{"atom": "H194", "bonds_angstrom": {"Ge40": 1.66, "Ge43": 1.672}, "bond_angles_degrees": [167.0], "iao_charge": -0.1}, {"atom": "Ge40", "bonds_angstrom": {"H194": 1.66, "Ge46": 2.434, "Ge32": 2.443, "Ge25": 2.444}, "bond_angles_degrees": [97.5, 99.5, 105.5, 114.0, 117.1, 118.4], "iao_charge": 0.18, "iao_charge_in_the_clean_stack": 0.0}, {"atom": "Ge43", "bonds_angstrom": {"H194": 1.672, "Ge35": 2.435, "Ge51": 2.437, "Ge56": 2.446}, "bond_angles_degrees": [95.9, 102.6, 104.3, 114.0, 116.6, 118.7], "iao_charge": 0.18, "iao_charge_in_the_clean_stack": 0.0}], "new_bonds_angstrom": {"Ge40–H194": 1.66, "Ge43–H194": 1.67}, "broken_bonds_angstrom": {"Ge40–Ge43": 3.31}, "largest_move_of_a_host_atom_angstrom": {"within 5 Å": 0.42, "beyond": 0.08}, "localised_orbitals": [{"eV": 0.52, "spin": "both", "filling": 0.0, "share_on_the_near_atoms": 0.54, "largest_shares": {"Ge40": 0.15, "Ge43": 0.14, "H194": 0.1, "Ge44": 0.03}}], "included_correction_for_periodic_images_eV": 0.05, "near_atoms_angstrom": {"H194": [0.03, -0.06, -0.08], "Ge40": [-0.97, 0.99, -0.88], "Ge43": [0.94, -0.92, 1.03], "Ge35": [2.24, -2.16, -0.62], "Ge32": [-2.2, -2.19], "Ge25": [0.7, 2.24, -2.16], "Ge46": [-2.17, 2.21, 0.86], "Ge56": [-0.76, -2.18, 2.25], "Ge51": [2.21, 0.78, 2.22], "Ge24": [-0.58, -2.04, -3.42], "Ge27": [0.74, -3.51, -1.99], "Ge28": [3.52, -2.1], "Ge39": [-3.54, -2.07], "Ge19": [2.07, 0.78, -3.55], "Ge48": [-2.13, -3.52, 0.72], "Ge42": [3.55, 2.18, 0.71], "Ge33": [2.13, 3.61, -0.71]}}, "change of HSE06's formation energy in a cell of twice the area, eV": 0.01, "higher_forms_without_the_electronic_search": {"r²SCAN": [{"eV_higher": 0.04, "net_spin_moment_mu_B": 0, "new_bonds_angstrom": {"Ge35–H194": 1.66, "Ge43–H194": 1.65}, "broken_bonds_angstrom": {"Ge35–Ge43": 3.3}}, {"eV_higher": 0.1, "net_spin_moment_mu_B": 0, "new_bonds_angstrom": {"Ge48–H194": 1.65, "Ge56–H194": 1.66}, "broken_bonds_angstrom": {"Ge48–Ge56": 3.3}}]}}, {"charge": "0", "formation_energy_eV": {"HSE06": 1.71, "HISS": 1.77, "r²SCAN": 1.59}, "in_HSE06": {"net_spin_moment_mu_B": 1, "atoms": [{"atom": "H194", "bonds_angstrom": {"Ge43": 1.682, "Ge40": 1.685}, "bond_angles_degrees": [174.4], "iao_charge": -0.07}, {"atom": "Ge40", "bonds_angstrom": {"H194": 1.685, "Ge46": 2.407, "Ge32": 2.42, "Ge25": 2.427}, "bond_angles_degrees": [99.9, 100.4, 102.5, 113.8, 117.1, 118.5], "iao_charge": 0.03, "iao_charge_in_the_clean_stack": 0.0}, {"atom": "Ge43", "bonds_angstrom": {"H194": 1.682, "Ge35": 2.402, "Ge51": 2.421, "Ge56": 2.432}, "bond_angles_degrees": [100.2, 101.9, 102.6, 114.0, 116.4, 117.9], "iao_charge": 0.03, "iao_charge_in_the_clean_stack": 0.0}], "new_bonds_angstrom": {"Ge40–H194": 1.69, "Ge43–H194": 1.68}, "broken_bonds_angstrom": {"Ge40–Ge43": 3.36}, "largest_move_of_a_host_atom_angstrom": {"within 5 Å": 0.46, "beyond": 0.13}, "hirshfeld_spins": {"Ge40": 0.22, "Ge43": 0.22}, "hyperfine_couplings_MHz": [{"atom": "Ge40", "isotope": "Ge-73", "isotropic": -99.7, "principal_values": [-126.9, -86.1, -86.0]}, {"atom": "Ge43", "isotope": "Ge-73", "isotropic": -95.7, "principal_values": [-122.5, -82.4, -82.3]}, {"atom": "H194", "isotope": "H-1", "isotropic": -62.9, "principal_values": [-80.3, -80.2, -28.1]}, {"atom": "Ge44", "isotope": "Ge-73", "isotropic": -32.3, "principal_values": [-33.4, -32.1, -31.3]}], "localised_orbitals": [{"eV": 0.42, "spin": "up", "filling": 1.0, "share_on_the_near_atoms": 0.59, "largest_shares": {"Ge43": 0.16, "H194": 0.11, "Ge44": 0.03}}], "included_correction_for_periodic_images_eV": 0.0, "near_atoms_angstrom": {"H194": [0.0, 0.0, 0.0], "Ge43": [0.95, -0.93, 1.02], "Ge40": [-1.0, 1.02, -0.89], "Ge35": [2.24, -2.16, -0.59], "Ge32": [-2.22, -0.62, -2.19], "Ge25": [0.65, 2.25, -2.17], "Ge46": [-2.18, 2.22, 0.83], "Ge56": [-0.72, -2.19, 2.26], "Ge51": [2.23, 0.74, 2.23], "Ge24": [-0.6, -2.03, -3.4], "Ge27": [0.74, -3.5, -1.98], "Ge28": [3.5, -2.09], "Ge39": [-3.53, -2.06, -0.67], "Ge19": [2.05, 0.79, -3.53], "Ge48": [-2.12, -3.51, 0.73], "Ge42": [3.53, 2.16, 0.72], "Ge33": [2.12, 3.6, -0.71]}}, "change of HSE06's formation energy in a cell of twice the area, eV": 0.14, "higher_forms_without_the_electronic_search": {"HSE06": [{"eV_higher": 0.14, "net_spin_moment_mu_B": 1, "new_bonds_angstrom": {"Ge24–H194": 1.63}}], "r²SCAN": [{"eV_higher": 0.06, "net_spin_moment_mu_B": 1, "new_bonds_angstrom": {"Ge38–H194": 1.68, "Ge48–H194": 1.68}, "broken_bonds_angstrom": {"Ge38–Ge48": 3.36}}, {"net_spin_moment_mu_B": 1, "new_bonds_angstrom": {"Ge32–H194": 1.69, "Ge39–H194": 1.69}, "broken_bonds_angstrom": {"Ge32–Ge39": 3.37}}, {"eV_higher": 0.27, "net_spin_moment_mu_B": 1, "new_bonds_angstrom": {"Ge48–H194": 1.71, "Ge56–H194": 1.65}, "broken_bonds_angstrom": {"Ge48–Ge56": 3.36}}, {"eV_higher": 0.33, "net_spin_moment_mu_B": 1, "new_bonds_angstrom": {"Ge43–H194": 1.66}}]}}, {"charge": "−1", "formation_energy_eV": {"HSE06": 1.93, "HISS": 2.26, "r²SCAN": 1.7}, "in_HSE06": {"net_spin_moment_mu_B": 0, "atoms": [{"atom": "H194", "bonds_angstrom": {"Ge24": 1.667}, "iao_charge": -0.18}], "new_bonds_angstrom": {"Ge24–H194": 1.67}, "largest_move_of_a_host_atom_angstrom": {"within 5 Å": 0.45, "beyond": 0.09}, "included_correction_for_periodic_images_eV": 0.05, "near_atoms_angstrom": {"Ge43": [0.68, -0.69, 0.76], "Ge40": [-0.75, 0.75, -0.63], "H194": [0.6, -0.79, -2.17], "Ge35": [2.15, -2.1, -0.6], "Ge25": [0.65, 2.16, -2.08], "Ge32": [-2.21, -0.6, -2.08], "Ge51": [2.12, 0.73, 2.15], "Ge56": [-0.74, -2.11, 2.18], "Ge46": [-2.12, 2.17, 0.82], "Ge24": [-0.33, -1.77, -3.14], "Ge28": [3.49, -0.67, -2.1], "Ge27": [0.77, -3.59, -1.96], "Ge48": [-2.14, -3.51, 0.73], "Ge39": [-3.57, -2.07, -0.65], "Ge19": [2.07, 0.81, -3.54], "Ge42": [3.51, 2.17, 0.72], "Ge33": [2.1, 3.59, -0.7]}}, "change of HSE06's formation energy in a cell of twice the area, eV": 0.05, "higher_forms_without_the_electronic_search": {"r²SCAN": [{"eV_higher": 0.04, "net_spin_moment_mu_B": 0, "new_bonds_angstrom": {"Ge48–H194": 1.65}}, {"eV_higher": 0.1, "net_spin_moment_mu_B": 0, "new_bonds_angstrom": {"Ge56–H194": 1.67}}, {"eV_higher": 0.73, "net_spin_moment_mu_B": 0, "new_bonds_angstrom": {"Ge38–H194": 1.54}, "broken_bonds_angstrom": {"Ge38–Ge48": 3.88}}]}}], "agreement_of_the_functionals": {"formation_energies_of_one_sign": "3 of 3"}, "run_times": ["r²SCAN relaxation in our DFT code, 27 runs (193 to 194 atoms): 114 to 1,127 s each on 16 vCPUs (AMD EPYC, AMD EPYC 9755, Intel Xeon).", "search of the defect's forms with the learned potential PET-MAD, 2 runs (194 atoms): 202 to 245 s each on 16 vCPUs (AMD EPYC).", "r²SCAN single point with a search for lower states in our DFT code, 4 runs (193 to 194 atoms): 159 to 532 s each on 16 vCPUs (AMD EPYC, Intel Xeon 6975P-C).", "r²SCAN rough single points on the proposed forms in our DFT code, 5 runs (194 atoms): 133 to 376 s each on 16 vCPUs (AMD EPYC, Intel Xeon).", "relaxations with a learned potential, and not DFT, 6 runs (194 atoms): 4 to 9 s each on one shared H100.", "r²SCAN relaxation in our DFT code, 2 runs (194 atoms): 12 to 18 s each on one H100.", "r²SCAN single point with a search for lower states in our DFT code, 2 runs (194 atoms): 13 to 16 s each on one H100.", "HSE06 relaxation in our DFT code (193 atoms): 317 s on 32 vCPUs (AMD EPYC).", "HSE06 single point with a search for lower states in our DFT code (193 atoms): 48 s on one H200.", "HSE06 relaxation in our DFT code, 7 runs (194 to 387 atoms): 18 to 99 s each on one H100.", "HSE06 single point with a search for lower states in our DFT code, 6 runs (194 atoms): 42 to 50 s each on one H100.", "HISS single point with a search for lower states in our DFT code, 3 runs (194 atoms): 61 to 80 s each on one H100.", "HISS single point with a search for lower states in our DFT code (193 atoms): 60 s on one H200.", "TASK single point with a search for lower states in our DFT code, 3 runs (194 atoms): 13 to 21 s each on one H100.", "TASK single point with a search for lower states in our DFT code (193 atoms): 150 s on 16 vCPUs (AMD EPYC).", "HSE06 relaxation in our DFT code (386 atoms): 55 s on one H200."]}